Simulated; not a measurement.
{"formula": "Sr3LaFe2Ta2O12", "space_group": "P1", "property": "effective masses", "method": {"name": "r²SCAN+U without spin–orbit coupling or phonons, as the bare bands' conductivity masses, averaged over each edge's carriers at 300 K", "program": "The DFT code and BoltzTraP2 26.3.1"}, "notes": ["A carrier's mass is the harmonic mean over directions.", "The distance to the next band is the least at one k-point, among the states within 0.1 eV of the edge.", "The moments are held in their order, which a real crystal may have lost at 300 K. Another order, even of nearly the same energy, can halve or double a heavy mass.", "Values are capped at 50 mₑ. A heavier mass is only rough, and the interpolation's noise can make it far too light.", "The calculated cell is nearly 4 copies of a smaller one. That folds the bands, so the next band can be the same one, brought from another wavevector.", "These masses can depend strongly on the U, and with the same U two codes differed by a quarter in one of our tests. Real carriers in such a crystal may hop as small polarons, which are left out.", "The remaining notes are on the crystal's structure and ground state.", "In our tests on oxides, the gap in r²SCAN with a U missed measured ones by 0.5 eV on average, and was about as often too wide as too narrow.", "r²SCAN+U can choose the wrong magnetic order, or give one to a crystal that really has none."], "caution": "Some of these results are doubtful; see the notes after them.", "structure": {"cell": {"a": 5.643, "b": 5.644, "c": 8.007, "alpha": 90.42, "beta": 89.85, "gamma": 89.47}, "sites": [["Sr", "1a", 0, 0, 0], ["Sr", "1a", 0.0137, 0.9534, 0.4967], ["Sr", "1a", 0.5029, 0.4524, 0.4963], ["La", "1a", 0.5087, 0.5134, 0.0052], ["Fe", "1a", 0.0069, 0.4782, 0.7491], ["Fe", "1a", 0.5054, 0.9779, 0.2493], ["Ta", "1a", 0.0068, 0.4749, 0.2521], ["Ta", "1a", 0.5039, 0.9794, 0.7462], ["O", "1a", 0.076, 0.4711, 0.9992], ["O", "1a", 0.2079, 0.1919, 0.2724], ["O", "1a", 0.2331, 0.2005, 0.72], ["O", "1a", 0.2822, 0.704, 0.7173], ["O", "1a", 0.2841, 0.6767, 0.2755], ["O", "1a", 0.445, 0.9566, 0.9885], ["O", "1a", 0.5705, 0.9868, 0.5091], ["O", "1a", 0.7229, 0.2527, 0.7885], ["O", "1a", 0.7236, 0.2787, 0.207], ["O", "1a", 0.7716, 0.7463, 0.783], ["O", "1a", 0.7949, 0.7516, 0.2151], ["O", "1a", 0.9488, 0.4806, 0.496]], "relaxed_in": "r²SCAN+U (U = 2.5 eV on Fe)", "starting_structure": "a calculated one from the Materials Project"}, "values": {"electron_mass_mₑ": 3.7, "electron_masses_by_direction_mₑ": {"along a": 1.4, "along b": 12, "along c": "over 50"}, "electron_density_of_states_mass_mₑ": 5.2, "effective_density_of_conduction_states_at_300_K_per_cm3": 3e+20, "distance_to_the_next_conduction_band_of_its_spin_eV": 0.05, "hole_mass_mₑ": 18, "hole_masses_by_direction_mₑ": {"at 6° from [111]": 7.3, "at 16° from [10−1]": 46, "at 28° from b": "over 50"}, "hole_density_of_states_mass_mₑ": 12, "effective_density_of_valence_states_at_300_K_per_cm3": 1e+21, "distance_to_the_next_valence_band_of_its_spin_eV": 1.16}, "ground_state": {"method": "r²SCAN+U", "program": "dft", "energy_above_hull_meV_per_atom": 5, "magnetic_order": "antiferromagnetic"}, "notes_on_the_results": {"notes": ["Electrons: 1.37 mₑ along a, 12.2 along b and 540 along c, with a harmonic mean of 3.69. Their density-of-states mass, with all bands and valleys, is 5.24 mₑ. At the edge's own wavevector, the next band of its spin lies 0.17 eV higher. Among the states within 0.1 eV of the edge, that vertical distance falls to about 0.05 eV.", "Holes: 7.30 mₑ at 6° from [111], 46.0 at 16° from [10−1] and 170 at 28° from b, with a harmonic mean of 18.2. Their density-of-states mass, with all bands and valleys, is 12.0 mₑ. At the edge's own wavevector, the next band of its spin lies 1.27 eV lower. Among the states within 0.1 eV of the edge, that vertical distance falls to about 1.16 eV.", "The remaining notes are on the crystal's structure and ground state.", "The lowest calculated mixture of competing phases rests on the fitted energy of Fe, with which that metal's compounds are usually off by 0.1 eV for each of its atoms, and seldom by over 0.3. Alloys and other metal-rich compounds of Fe are left out in r²SCAN+U, and one of them might lower the mixture."], "on_the_method": {"known_error": "We have no test on magnets or on bands as narrow as its electrons' and holes', whose masses depend strongly on the functional and the U, and whose real carriers often hop as small polarons."}}, "run_times": {"this_property": ["r²SCAN+U single point with band energies, 5 runs (40 atoms, 84 k-points, spin-polarised): from 3.6 min (bands at 61 k-points) to 15 min (bands at 268 k-points) on 16 vCPUs (AMD EPYC), summing to 47 min.", "BoltzTraP2, band interpolation and Boltzmann transport (40 atoms, 8 bands, 594 irreducible k-points): 6 s on 4 vCPUs (AMD EPYC).", "Together these used 13 vCPU-hours."]}}